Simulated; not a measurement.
{"formula": "Cr2AlC", "space_group": "P6_3/mmc", "property": "dilute substitutional solute", "of": {"solute": "Cu"}, "method": {"name": "r²SCAN supercell, relaxed in a fixed cell and corrected for its strain", "program": "dft", "known_error": "In pure non-magnetic metals, plain r²SCAN missed 22 measured heats of solution by 0.13 eV on average and up to 0.5, 32 changes of volume by 0.6 Å³ and up to 3.8, with transition metals' the worst, and 18 bindings with a vacancy by 0.07 eV and up to 0.2, and all three heats at saturation were 0.3 to 0.7 eV too high; no compound was checked; no magnet was checked in this functional."}, "notes": ["One atom of Cu took the place of one of Al or Cr or C in an antiferromagnetic supercell of 96 atoms that repeats every 9.9 Å, and the atoms were relaxed in the fixed cell. Each of three unlike sites was calculated.", "No site between the atoms was calculated. Each relaxation kept its starting symmetry, so a lower form with less would have been missed. Zero-point motion and the entropy of vibrations are left out.", "The remaining notes are on the crystal's structure and ground state.", "r²SCAN can give a metal moments that are too large, or that the real one lacks, and can choose the wrong order."], "caution": "The crystal's structure or ground state is in some doubt; see the notes after the results.", "structure": {"cell": {"a": 2.852, "c": 12.795}, "sites": [["Cr", "4f", "1/3", "2/3", 0.5857], ["Al", "2c", "1/3", "2/3", 0.25], ["C", "2a", 0, 0, 0]], "relaxed_in": "r²SCAN", "starting_structure": "a calculated one from the Materials Project"}, "values": {"replaces": "Al", "heat_of_solution_from_its_element_eV": 0.53, "chemical_potential_of_the_replaced_atom_for_that_heat_from_its_element_eV": -0.51, "heat_of_solution_at_saturation_eV": 0.63, "change_of_volume_Å3_per_solute_atom": -0.9}, "ground_state": {"method": "r²SCAN", "program": "dft", "energy_above_hull_meV_per_atom": 0, "magnetic_order": "antiferromagnetic"}, "notes_on_the_results": {"notes": ["Its heat of solution on Al is 0.53 eV, counted from fcc Cu (space group Fm-3m). That is for the growth of the host that favours the solute most, with a chemical potential, counted from the element at 0 K, of −0.51 eV for Al, in equilibrium with elemental Cr and solid Cr₃C₂ from the Materials Project. It would be 1.34 eV on Cr and 4.59 eV on C, in the growth that favours each. So those differences aren't site preferences. In a growth in which the host is poorest in Al, the Cu prefers the site of Al to that of Cr by 0.88 eV. In a growth in which the host is poorest in Cr, the Cu prefers the site of Al to that of Cr by 0.70 eV. In a growth in which the host is poorest in C, the Cu prefers the site of Al to that of Cr by 0.82 eV. At saturation the heat on Al is 0.63 eV, with chemical potentials, counted from the elements at 0 K, of −0.10 eV for Cu and −0.51 eV for Al, in equilibrium with elemental Cr, solid Cr₃C₂ from the Materials Project and solid Cu₉Al₄ from the Materials Project. The higher that is, the less dissolves.", "Relaxing moves the nearest atoms: 6 Cr by 0.02 Å outwards on average; 6 Al by 0.08 Å inwards on average. By the cell's stress and the host's bulk modulus, each atom of Cu would shrink the crystal by 0.9 Å³, or 8% of a mean atom's volume. The Cu itself has next to no moment. The cell has a net moment of 0.12 μB.", "The remaining notes are on the crystal's structure and ground state.", "In its magnetic order, a distortion strains the crystal by up to 0.2% and shifts atoms by up to 0.04 Å, which is averaged out in the structure that is given."]}, "run_times": {"this_property": ["Choice of a supercell: 2 s on 16 vCPUs (Intel Xeon).", "r²SCAN single point, 11 runs (spin-polarised): from 21 s (16 atoms, 864 k-points) to 9.5 min (96 atoms, 144 k-points) on 16 vCPUs (AMD EPYC), summing to 26 min.", "r²SCAN single point (96 atoms, 144 k-points, spin-polarised): 6.1 min on 32 vCPUs (AMD EPYC).", "r²SCAN relaxation in a fixed cell, 6 runs (96 atoms, 16 k-points, spin-polarised): from 2.3 min (5 steps) to 4.0 min (6 steps) on 16 vCPUs (AMD EPYC), summing to 19 min.", "Together these used 15 vCPU-hours.", "Its runs, timed or not, include those on the perfect crystal, but not any shared ones behind its elements' energies and its competing phases."]}}